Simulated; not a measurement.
{"formula": "La5Mg4Ga", "space_group": "P4/mmm", "property": "phonon-limited electrical resistivity", "method": {"name": "An attempt at harmonic phonons and their coupling to the electrons by linear response in r²SCAN, without spin–orbit coupling, and then at the Boltzmann equation, whose result our own script scales to the converged plasma energy", "program": "dft", "known_error": "In our tests it gave 0.35 to 1.6 times the measured resistivities of 37 compounds, and typically 0.85 times."}, "notes": ["Spin fluctuations are left out, and if they are strong here they would add to the resistivity."], "caution": "Some of these results are doubtful; see the notes after them.", "structure": {"cell": {"a": 3.906, "c": 20.061}, "sites": [["La", "1a", 0, 0, 0], ["La", "2g", 0, 0, 0.2048], ["La", "2g", 0, 0, 0.4133], ["Mg", "2h", 0.5, 0.5, 0.1023], ["Mg", "2h", 0.5, 0.5, 0.3057], ["Ga", "1d", 0.5, 0.5, 0.5]], "relaxed_in": "r²SCAN", "starting_structure": "a calculated one from the Alexandria database"}, "values": {"resistivity_300K_microohm_cm": null}, "ground_state": {"method": "r²SCAN", "program": "dft", "energy_above_hull_meV_per_atom": 23, "magnetic_order": "ferrimagnetic", "kind_of_order_is_decided_in_this_method": false}, "notes_on_the_results": {"notes": ["No value is given. The ground state has moments, which a run in PBEsol didn't keep, and this calculation is of the crystal without them.", "The run's numbers follow all the same. They may be far off.", "The DFT code relaxed the crystal again in r²SCAN, where its volume is 0.3% smaller. Linear response gave its harmonic phonons and their coupling to the electrons, on a mesh that stands for a supercell 12 Å wide. The electrons' smearing of 0.4 eV, with which the phonons were calculated, can hide a weak charge-density wave. For the sums over the Fermi surface, the phonons and their coupling were interpolated onto a much denser mesh.", "By the Boltzmann equation, phonons give a perfect crystal 148 μΩ cm at 300 K, as the inverse of its mean conductivity. It is 113 in the plane of a and b, and 373 along c.", "Carriers, in r²SCAN: a plasma energy of 2.46 eV, 1.02 states per eV per atom at the Fermi level, and a root mean square speed of 0.26 × 10⁶ m/s. The plasma energy is a root mean square over directions. It is 2.82 in the plane of a and b, and 1.50 along c.", "Scattering: λ = 0.77, and λ_tr = 0.82 with each collision counted by how much it turns the current. Half of λ_tr comes from phonons under 7.4 meV. The lifetime, by Drude's formula, is 5.47 fs.", "In μΩ cm, the resistivity is 1207 λ_tr over the square of the plasma energy in eV, times 0.98 for how fully 300 K excites the phonons, and times 0.92 for the rest: the current favours the states that scatter least, and the bands change within kT of the Fermi level. With only the temperature and the phonons' excitation changed, as in Ziman's formula, it rises by 0.344% per K at 300 K, and falls to 31.5 μΩ cm at 77 K, where that formula errs high. Half of the resistivity at 77 K comes from phonons under 6.6 meV.", "The mean free path, weighted by the current, is 1.85 nm. That is so short that a real crystal's resistivity would begin to saturate, below this value. A square wire 8 nm wide along a, the best of three directions at right angles, would have 127 μΩ cm, if its walls scatter every electron diffusely. Wires in other directions may differ: in our two tests on cubic metals, they gave up to 7% more in NiAl, and about twice as much in ReO₃.", "By Drude's formula, the resistivity is scaled from the plasma energy on the Fermi surface's mesh to the converged one. The mean free path isn't scaled, and its change with the mesh isn't given. With an eighth of the points on the mesh for the Fermi surface, the resistivity comes out within 1%, and the wire's differs by 1%. The full mesh's density of states is within 3% of the converged one. The phonons' own mesh wasn't refined. The phonons were calculated directly at none of the wavevectors that would double the primitive cell, so an instability there could be missed.", "The remaining notes are on the crystal's structure and ground state.", "The magnetic order is undecided, since a rougher run with opposed spins, which are slight within the atomic spheres, ended near or below parallel spins and wasn't followed up. DFT often gives a metal weak moments that the real one lacks, so this one's may not be real."]}, "run_times": {"this_property": ["r²SCAN single point, 2 runs (10 atoms): 7 s (32 k-points) and 29 s (324 k-points) on 4 vCPUs (Intel Xeon).", "r²SCAN relaxation (10 atoms, 128 k-points, 5 steps): 8 s on 16 vCPUs (Intel Xeon).", "r²SCAN DFPT electron–phonon coupling with its ground state, Boltzmann resistivity and Eliashberg equations (10 atoms, 243 k-points, 9-point q-mesh, 4,608-point fine k- and q-mesh): 33 min on 60 vCPUs (Intel Xeon).", "Together these used 33 vCPU-hours."]}}